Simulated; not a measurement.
{"formula": "CaNiPt2", "space_group": "R-3m", "property": "magnetic ordering temperature, exchange couplings and magnons", "method": {"name": "r²SCAN linear response, with a classical Monte Carlo", "program": "The DFT code and UppASD 6.0.2"}, "notes": ["The spins are turned slightly, with all the electrons free to relax, and the energy is mapped on E = −Σ J e·e over pairs of unit vectors, so a positive J favours parallel spins.", "The model leaves out anisotropy, which can hold a collinear order against a small gain.", "The Curie–Weiss temperature is much rougher than an ordering temperature, and can have the wrong sign where couplings compete.", "A coupling's neighbours are the number of such pairs that an atom of its first site has, on average.", "An element's sites are numbered as they come in the structure.", "The values leave out spin–orbit coupling."], "caution": "Some of these results are doubtful; see the notes after them.", "structure": {"cell": {"a": 5.371, "c": 24.529}, "sites": [["Ca", "3a", 0, 0, 0], ["Ca", "6c", 0, 0, 0.141], ["Ni", "3b", 0, 0, 0.5], ["Ni", "6c", 0, 0, 0.3326], ["Pt", "18h", 0.1664, 0.8336, 0.2512]], "relaxed_in": "r²SCAN", "starting_structure": "a calculated one from the Open Quantum Materials Database"}, "values": {"curie_temperature_K": null, "mean_field_temperature_K": null, "curie_weiss_temperature_K": -15, "model_keeps_the_order": false, "magnon_bandwidth_meV": null, "mean_spins_with_what_they_induce_μB": {"Ni1": 0.45, "Ni2": 0.52}, "chief_couplings": [{"pair": "Ni2–Ni2", "distance_Å": 3.1, "neighbours": 3, "spins": "parallel", "J_meV": 3.03}, {"pair": "Ni2–Ni2", "distance_Å": 5.37, "neighbours": 6, "spins": "parallel", "J_meV": 1.83}, {"pair": "Ni2–Ni2", "distance_Å": 6.2, "neighbours": 3, "spins": "parallel", "J_meV": 1.28}, {"pair": "Ni2–Ni2", "distance_Å": 10.23, "neighbours": 3, "spins": "parallel", "J_meV": -3.02}, {"pair": "Ni1–Ni2", "distance_Å": 4.11, "neighbours": 2, "spins": "opposed", "J_meV": 0.2}, {"pair": "Ni1–Ni2", "distance_Å": 5.12, "neighbours": 6, "spins": "opposed", "J_meV": -0.96}, {"pair": "Ni1–Ni2", "distance_Å": 9.16, "neighbours": 12, "spins": "opposed", "J_meV": -0.62}, {"pair": "Ni1–Ni1", "distance_Å": 8.74, "neighbours": 6, "spins": "parallel", "J_meV": -0.76}]}, "ground_state": {"method": "r²SCAN", "program": "dft", "energy_above_hull_meV_per_atom": 68, "magnetic_order": "ferrimagnetic", "kind_of_order_is_decided_in_this_method": false}, "notes_on_the_results": {"notes": ["In this calculation it is a metal.", "All of one atom's couplings add up to: Ni1 +5.64, Ni2 +21.0 meV. In such a sum each counts as positive where it favours this order. The model fades them out between 12 and 24 Å, and each sum is of the faded ones, though the chief couplings are given whole. Couplings that aren't listed change these sums markedly. In the model, parallel spins lie 11 meV per spin above this order, with the structure held.", "Cooled in UppASD, the model ends in a spiral or canted state, 3.8 meV per spin below this order. That gain is 32.5% of the cooled state's energy. In that state the Ni1–Ni2 pairs at 9.16 Å that are opposed in this order have a mean cosine of −0.22, and the Ni2–Ni2 pairs at 10.23 Å that are parallel in this order have a mean cosine of −0.90.", "In a classical Monte Carlo (UppASD) the cooled state orders at 92 K, against 116 K in mean field. Since that state isn't the collinear order that was calculated, neither of its temperatures is given as a value. Couplings from small turns may not hold so far from the calculated order, so they suggest only that turning some spins would lower it. Moments this small change their size as they turn, which the model leaves out, so the temperatures may be wrong by a factor of two or more. In a ferrimagnet the Curie–Weiss temperature describes only the susceptibility far above the transition, and says little about the transition itself.", "The response is on a k-mesh of 500 points, with a smearing of 0.1 eV.", "A metal's distant couplings converge slowly. In our test on 142 metals of up to 16 atoms, by the force theorem, a k-mesh 1.5 times as fine, with the couplings faded out by 36 Å, changed the mean-field temperature by a median 1%. It changed those stiffnesses and magnon speeds that we would give as values by a median 3%, and one in ten by over 14%, and it reversed the order's stability against small turns in 9 of the metals.", "The remaining notes are on the crystal's structure and ground state.", "DFT often gives a metal weak moments that the real one lacks, so this one's may not be real."]}, "run_times": {"this_property": ["r²SCAN single point (12 atoms, 108 k-points, spin-polarised, light settings): 37 s on 4 vCPUs (Intel Xeon).", "r²SCAN single point with exchange couplings (12 atoms, 500 k-points, spin-polarised): 6.7 min on 16 vCPUs (Intel Xeon).", "UppASD, classical Heisenberg Monte Carlo temperature scan with the model's ground state (3 spins and 1,299 couplings per cell, supercells of some thousands of spins): 6.4 min on 2 vCPUs (AMD EPYC).", "Together these used 2.0 vCPU-hours."]}}